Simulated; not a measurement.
{"formula": "HgAsP", "space_group": "P3m1", "property": "refractive index and optical absorption", "method": {"name": "r²SCAN+rVV10 by independent particles, moved to HSE06's gap, without excitons, local fields, phonons or spin–orbit coupling", "program": "dft", "known_error": "In our tests on 54 crystals with direct gaps over 1.2 eV, it missed the refractive index measured below the gap by 3% on average, while Abbe numbers were about a quarter too high, and absorption near the edge was often only half the measured."}, "notes": ["Local fields would lower the index and the absorption most for light polarised perpendicular to its layers. In our tests on four layered semiconductors, that index less the one within the layers was 0.2 to 0.6 too high, so a large birefringence may be half the real one, and a small one many times too small or of the wrong sign.", "The remaining notes are on the crystal's structure and ground state.", "Without spin–orbit coupling, a narrow gap in r²SCAN+rVV10 of a compound of Sb, Te, Hg or Tl can be too wide as well as too narrow."], "caution": "Some of these results are doubtful; see the notes after them.", "structure": {"cell": {"a": 3.414, "c": 7.417}, "sites": [["Hg", "1a", 0, 0, 0], ["As", "1b", "1/3", "2/3", 0.4239], ["P", "1c", "2/3", "1/3", 0.6001]], "relaxed_in": "r²SCAN+rVV10", "starting_structure": "a calculated one from the Alexandria database"}, "values": {"refractive_index_at_long_wavelengths": 3.79, "electronic_permittivity": 14.4, "refractive_index_at_589_nm": 3.72, "refractive_index_at_589_nm_by_polarisation": {"across c": 3.73, "along c": 3.7}, "birefringence_at_long_wavelengths": 0.48, "birefringence_at_589_nm": 0.025, "abbe_number": null, "onset_of_direct_absorption_at_1_per_μm_eV": 1.24, "onset_above_band_gap_eV": 0.53, "onset_of_direct_absorption_at_10_per_μm_eV": 1.61, "direct_absorption_at_589_nm_per_μm": 39, "efficiency_of_an_ideal_solar_cell_0.5_μm_thick_by_direct_absorption_percent": 14.9}, "ground_state": {"method": "r²SCAN+rVV10", "program": "dft", "energy_above_hull_meV_per_atom": 66, "magnetic_order": "none"}, "notes_on_the_results": {"notes": ["Every transition is moved up by 0.09 eV, which makes the least direct gap 1.20 eV, as in HSE06. The band gap in HSE06 is 0.71 eV, and without phonons nothing is absorbed between the two.", "The transition across r²SCAN+rVV10's least direct gap, at K, is allowed: its Kane energy 2|p|²/m is 1.77 eV, as a mean over polarisations (0.00 across c and 5.3 along c).", "The polarisations' onsets lie close together: their spread, from where one reaches 1 per μm to where all do, is 0.07 eV.", "Up to 8 eV, the mean ε₂, smoothed by 0.1 eV, has peaks of 18 at 1.8 eV, 13 at 2.9 eV and 20 at 3.9 eV.", "Light of 589 nm lies above the direct gap, so the index there is the real part of a complex one, which we haven't tested and which can change fast with the wavelength. The mean index doesn't rise from 656 nm to 486, where it is 4.24 and 3.63, so it has no Abbe number.", "Sunlight (AM1.5G) offers 59.9 mA/cm² above the band gap of 0.71 eV, of which a film 500 nm thick on a mirror, with no reflection at its front, absorbs 38.0 by direct transitions. With only the radiative loss of a perfect absorber with that gap, a film's efficiency would be 14.9%. With so indirect a gap a real film also absorbs with a phonon's help, as silicon does, and could be far more efficient.", "Spin–orbit coupling, which is left out, narrows the least direct gap by 0.05 eV, and may move the onsets by as much.", "The onsets share the error of HSE06's gap. In our tests on 27 semiconductors to which it gave under 1 eV, HSE06 missed the measured gap by 0.2 eV on average."]}, "run_times": {"this_property": ["HSE06 single point with band energies (3 atoms, 243 k-points, bands at 6 k-points): 13 s on 16 vCPUs (AMD EPYC).", "r²SCAN+rVV10 single point with independent-particle optics, 2 runs (3 atoms, 500 k-points): 10 s (1 k-point for the optics, 6 empty bands) and 1.9 min (15 empty bands, k·p interpolation between the k-points) on 4 vCPUs (AMD EPYC).", "Together these used 12 vCPU-minutes."]}}